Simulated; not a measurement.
{"formula": "Ba2Ca2BiSbSe", "space_group": "I4mm", "property": "band gap", "method": {"name": "HSE06, without phonons or spin–orbit coupling, but for the values that name the coupling", "program": "dft", "known_error": "In our tests on 56 compounds of Tl, Pb or Bi, HSE06 without spin–orbit coupling missed the measured gap by 0.5 eV on average, and was usually too wide."}, "notes": ["HSE06's band edges were sought on its k-mesh, at points where the ground state's bands lie at or near their edges, and where its own levels pointed to a narrower gap. So a place that symmetry doesn't fix is usually taken from those bands, and is only rough.", "The change that spin–orbit coupling makes to the gap is from HSE06 made self-consistent with it.", "The gap with the coupling is the one to compare with measurement.", "In our tests on 16 gaps under 4 eV, HSE06 with the coupling was 0.2 eV narrower than measured on average, and it can be 1 eV narrower in an ionic crystal.", "Coordinates of k are in the reciprocal axes of the conventional cell.", "The remaining notes are on the crystal's structure and ground state.", "The ground state's two gaps alone don't show whether spin–orbit coupling has inverted the bands."], "caution": "Some of these results are doubtful; see the notes after them.", "structure": {"cell": {"a": 5.356, "c": 18.148}, "sites": [["Ba", "2a", 0, 0, 0], ["Ba", "2a", 0, 0, 0.3531], ["Ca", "4b", 0, 0.5, 0.1739], ["Bi", "2a", 0, 0, 0.8029], ["Sb", "2a", 0, 0, 0.5504], ["Se", "2a", 0, 0, 0.1766]], "relaxed_in": "r²SCAN+rVV10", "starting_structure": "a calculated one from the Open Quantum Materials Database"}, "values": {"band_gap_eV": 0.97, "gap_type": "indirect", "valence_top_at": "near k = (0.1, 0, 0)", "conduction_bottom_at": "zone-boundary point k = (0, 0, 1)", "least_direct_gap_eV": 1.01, "least_direct_gap_at": "zone-boundary point k = (0, 0, 1)", "band_gap_with_spin_orbit_eV": 0.56, "gap_type_with_spin_orbit": "direct, or nearly so", "least_direct_gap_with_spin_orbit_eV": 0.56}, "ground_state": {"method": "r²SCAN+rVV10", "program": "dft", "energy_above_hull_meV_per_atom": 55, "band_gap_eV": 0.75, "band_gap_with_spin_orbit_eV": 0.4, "magnetic_order": "none"}, "notes_on_the_results": {"notes": ["In so narrow a gap the coupling may have inverted the bands, which this calculation doesn't check."]}, "run_times": {"this_property": ["HSE06 single point with band energies, 2 runs (7 atoms): 14 s (32 k-points, bands at 1 k-point) and 23 s (75 k-points, bands at 2 k-points) on 16 vCPUs (AMD EPYC).", "HSE06+SOC single point with band energies (7 atoms, 75 k-points, bands at 2 k-points): 2.0 min on 32 vCPUs (AMD EPYC).", "Together these used 75 vCPU-minutes."]}}